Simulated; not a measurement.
{"formula": "Mg5PtZn4", "space_group": "P4/mmm", "property": "optical response and colour of a metal", "method": {"name": "r²SCAN", "program": "dft", "known_error": "In our tests on 21 metals, its reflectance near 633 nm missed the measured one by 4 percentage points in the median, but by 19 to 28 in copper, TiN and AuAl₂, and in an earlier test by 38 in VN."}, "notes": ["The spectrum is that of independent particles, without local fields or spin–orbit coupling. The free electrons' damping isn't calculated, but taken as 0.1 eV. The transitions between bands are smeared by 0.1 eV, and their lifetimes, which would smooth peaks and dips, are left out.", "A reflectance is a flat surface's at normal incidence, and the colour is that of its mirror reflection in daylight. They and ε are means over polarisations. The film is free-standing and has that mean ε, and the sunlight is AM1.5G. The sphere is far smaller than the wavelength, and a value for a range is a mean over photon energy.", "The lowest plasmon is taken as the first energy at which ε₁ rises through zero with an ε₂ under 2, or under 5 if that zero is sharp. The strongest peak of energy loss can lie far higher. Over 8 eV ε₁ often grazes zero, so the plasmon can be many eV wide, and another zero could have counted. Its energy hasn't been tested against measurement."], "values": {"unscreened_plasma_energy_of_free_electrons_eV": 7.1, "least_unscreened_plasma_energy_over_polarisations_eV": 5.4, "polarisation_of_plasmon_and_onset": "across c", "lowest_plasmon_eV": 12.55, "interband_onset_eV": null, "reflectance_percent": {"450 nm": 82, "550 nm": 81, "633 nm": 87, "650 nm": 87}, "permittivity_at_633_nm": {"ε1": -28, "ε2": 13}, "interband_ε2": {"0.5 eV": 152, "0.75 eV": 107, "1 eV": 68, "1.25 eV": 36, "1.5 eV": 28, "2 eV": 11, "3 eV": 6.3, "5 eV": 2.2}, "plasmonic_quality_−ε1/ε2_at_633_nm": 2.2, "colour_CIELAB": {"L*": 93, "a*": 2, "b*": 1, "C*": 2}, "sunlight_absorbed_by_an_opaque_piece_percent": 15, "daylight_through_a_10_nm_film_percent": 22, "width_of_hyperbolic_range_eV": 0.0, "absorption_of_a_small_sphere_in_water_um2_per_um3": {"400 to 700 nm": 9.2, "700 to 1350 nm": 1.4}, "mean_interband_ε2_from_800_to_2500_nm": 76}, "structure": {"cell": {"a": 3.279, "c": 15.757}, "sites": [["Mg", "1a", 0, 0, 0], ["Mg", "2g", 0, 0, 0.204], ["Mg", "2g", 0, 0, 0.4087], ["Pt", "1d", 0.5, 0.5, 0.5], ["Zn", "2h", 0.5, 0.5, 0.1005], ["Zn", "2h", 0.5, 0.5, 0.3094]], "relaxed_in": "r²SCAN", "starting_structure": "a guess, made by putting other elements into a known structure and scaling its cell"}, "ground_state": {"method": "r²SCAN", "program": "dft", "energy_above_hull_meV_per_atom": 97, "magnetic_order": "none"}, "notes_on_the_results": {"notes": ["The free electrons' plasma energy is 7.10 eV (7.8 across c and 5.4 along c). The plasmon is given for light polarised across c, where the crystal conducts best. With the transitions between bands, the lowest plasmon lies at 12.55 eV, where that polarisation's ε₁ rises through zero and ε₂, with the free electrons' part, is 0.73.", "For light polarised across c, the ε₂ of the transitions between bands is already over 1 at 0.3 eV, the lowest energy that is looked at, so no onset is given. A clear window, in which it stays under 1 just above the plasmon, is looked for only where the plasmon lies under 5 eV.", "At 633 nm, depending on the polarisation, it reflects 88% across c and 85% along c, a contrast of 3 points.", "The absorption of a small sphere of it in water has no strong, clear peak between 0.5 and 5 eV, but rises to 191 μm² per μm³ by 5 eV. The sphere's plasmon needs ε₁ near −3.5 and a small ε₂.", "From 0.36 eV to 0.51 eV, ε₁ is negative for one polarisation and positive for another. But to count as hyperbolic it has to be larger in size than ε₂ in both, and no such range is 0.05 eV wide. Within that stretch it comes nearest at 0.44 eV, where ε is −267 + 146i across c and 37 + 285i along c."]}, "run_times": {"this_property": ["r²SCAN single point with independent-particle optics (10 atoms, 507 k-points, 116 bands, k·p interpolation between the k-points): 2.4 min on 4 vCPUs (Intel Xeon)."]}}